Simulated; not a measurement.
{"reaction": "SiMe2(OMe)2 + H2O → SiMe2(OH)(OMe) + MeOH", "what": "Exchange of OMe in dimethoxydimethylsilane with H2O, in the gas", "ligands": {"Me": "methyl", "OMe": "methoxo", "OH": "hydroxo"}, "about": "Each species is calculated as one uncharged molecule in vacuum, in its lowest form found, whatever its form in a real solid, liquid or vapour. Molecules are chosen to fill series, and some have never been made.", "series": ["Exchange of X in SiMe2X2 with H2O, in the gas", "Exchange of OMe in SiMe2(OMe)2 with a co-reactant, in the gas"], "method": {"program": "The DFT code, in Gaussian basis sets, with all electrons and scalar relativity (X2C).", "structures": "Shapes, conformers and spins were searched with the learned potential OrbMol-v2. The lowest few of each spin were then relaxed in PBE0-D3(BJ), which also gave the harmonic vibrations. That used x2c-TZVPPall on C and H, and the energies' basis on other atoms.", "energies": "Single points on those structures, each with a search for lower electronic states, in x2c-TZVPPall (quadruple zeta from K on) with added diffuse functions, and with no counterpoise correction. Open shells are unrestricted, and so is a singlet where that lowers it. Each species has the spin that is lowest in ωB97M-V, which is the main method. ωB97M(2) is a double hybrid.", "CCSD(T)": "On restricted Hartree–Fock orbitals, in x2c-TZVPPall, plus MP2's change on going to x2c-QZVPPall with added diffuse functions. Hf to Hg instead have cc-pwCVTZ-PP and cc-pwCVQZ-PP, with core potentials. The valence is correlated, with any shells just under it, and the rest is frozen. It isn't extrapolated to a complete basis.", "thermal_terms": "An ideal gas at 1 bar, of rigid rotors with PBE0-D3(BJ)'s unscaled harmonic vibrations. The entropy of modes under about 100 cm⁻¹ is damped by Grimme's formula. Only one conformer counts, so entropies and free energies of floppy molecules are rough. All the methods share these terms, and the spin–orbit shift.", "charges_and_bond_orders": "Intrinsic charges and spin populations come from the DFT code's own form of intrinsic atomic orbitals, and bond orders are Wiberg–Mayer indices in similar orbitals.", "spin_orbit_coupling": "Only degenerate radicals' first-order lowering is counted, from their PBE0 orbitals, or for a free atom from the DFT code's built-in PBE atom."}, "check_against_measurements": "This reaction counts as unchecked, as the check had too few cases like it. On 30 measured exchange enthalpies (nearly all the mean, per ligand, of replacing all of a centre's halides, methyls or hydrides with HF or water), ωB97M-V is off by a mean of 5 kJ/mol (11%), and passes the marks that were set beforehand.", "check_of_the_search": "Of 139 random reactions that were searched again, with 2.5 times the effort and other random starts, 0 of 263 species and 2 of 32 saddles came out over 4 kJ/mol lower. The largest fall in a barrier was 41 kJ/mol (13%). The reaction enthalpies moved by a mean of 0.1 kJ/mol (0.04%). That leaves out 1 whose repeat hadn't ended.", "products_less_reactants": {"enthalpy_at_298_K_kJ_per_mol": {"ωB97M-V": 4.6, "PBE0-D3(BJ)": 3.6, "r²SCAN-D4": 3.5, "ωB97M(2)": 4.8, "CCSD(T)": 5.8}, "agreement": "The 5 values leave its sign open, as at least one is within 4 kJ/mol of zero. They span 2 kJ/mol, or 52% of ωB97M-V's.", "its_parts_kJ_per_mol": {"ωB97M-V electronic energy": 3.5, "spin–orbit shift": 0.0, "PBE0-D3(BJ) zero-point energy": 4.2, "heating to 298 K": -3.2}, "PBE0-D3(BJ)_entropy_at_298_K_J_per_mol_K": 19, "ωB97M-V_Gibbs_energy_at_1_bar_kJ_per_mol": {"298 K": -1, "500 K": -6, "700 K": -12}, "D3(BJ)_dispersion's_part_of_PBE0's_value_kJ_per_mol": 4.6}, "barrier": {"path": "One step, in the reactant's spin, in which one molecule of the co-reactant binds to the centre, and passes a hydrogen to the leaving ligand's donor atom. No other mechanism was searched, and one may be faster. Any complex of the two reactants isn't calculated here. Where a Lewis acid meets a base such as NH3 or H2O, the barrier from their complex can be higher by 100 kJ/mol or more.", "search": "It's the lowest found in 24 tries with the learned potential OrbMol-v2, refined in PBE0-D3(BJ). Only the potential's own saddle, which lies close by, was followed downhill to both sides.", "check_against_measurements": "This kind of step is unchecked, as the check had no such case. A check on 9 measured activation energies (of β-hydride elimination from alkyls of B, Al and Ga, and of the decay of SiH4, Si2H6 and GeH4) missed its marks, as only 5 gave a saddle in PBE0. With ωB97M-V added for such saddles, 9 of the same cases give one, and ωB97M-V is off by a mean of 10 kJ/mol (6.3%), and most on Si2H6, whose saddle lies under its products. Its changes between like molecules are 83% off, and too few are clear for a verdict.", "from_the_separate_reactants_to_the_saddle_without_tunnelling": {"enthalpy_at_298_K_kJ_per_mol": {"ωB97M-V": 102.6, "PBE0-D3(BJ)": 99.6, "r²SCAN-D4": 95.3, "ωB97M(2)": 106.9, "CCSD(T)": 109.0}, "agreement": "The 5 values agree on its sign. They span 14 kJ/mol, or 13% of ωB97M-V's.", "its_parts_kJ_per_mol": {"ωB97M-V electronic energy": 105.2, "spin–orbit shift": 0.0, "PBE0-D3(BJ) zero-point energy": 4.7, "heating to 298 K": -7.3}, "PBE0-D3(BJ)_entropy_at_298_K_J_per_mol_K": -167, "ωB97M-V_Gibbs_energy_at_1_bar_kJ_per_mol": {"298 K": 152, "500 K": 186, "700 K": 218}, "D3(BJ)_dispersion's_part_of_PBE0's_value_kJ_per_mol": -9.8}, "saddle_in_PBE0-D3(BJ)": {"imaginary_wavenumber_cm⁻¹": 521, "breaking": [{"bond": "O–H", "length_Å": 1.355, "order": 0.29}, {"bond": "Si–O", "length_Å": 1.877, "order": 0.46}], "forming": [{"bond": "O–H", "length_Å": 1.08, "order": 0.52}, {"bond": "Si–O", "length_Å": 1.93, "order": 0.42}], "moving_hydrogen's_intrinsic_charge_e": 0.4, "centre's_intrinsic_charge_e": 1.5, "atoms_Å": "Si 0.000 0.000 0.000; C 0.826 1.352 -1.006; H 0.422 1.400 -2.019; H 1.902 1.182 -1.073; H 0.676 2.332 -0.544; C 0.391 -1.808 -0.209; H 1.448 -1.936 -0.449; H 0.225 -2.339 0.732; H -0.225 -2.265 -0.981; C -2.317 1.083 -0.965; O -1.526 -0.047 -0.746; H -1.828 1.809 -1.625; H -3.251 0.775 -1.441; H -2.571 1.605 -0.032; C -1.893 -0.219 2.209; O -0.817 0.495 1.615; H -1.540 -1.156 2.645; H -2.623 -0.439 1.432; H -2.343 0.401 2.983; O 1.353 0.138 1.370; H 0.187 0.414 2.004; H 1.969 0.862 1.267"}}, "rates": {"method": "Transition-state theory for this one path, with no tunnelling or recrossing, for a free precursor molecule in 100 Pa of the co-reactant. It's capped where the step or its reverse would outrun the collisions of hard spheres 5 Å across. Where the two bind by over about 90 kJ/mol, most of the precursor can be held as their complex, and reacts more slowly than this. It's the forward rate alone, in the high-pressure limit, so a small molecule at a reactor's pressure can be far slower, and a surface far faster. The rates aren't checked against measurements, and an error of 10 kJ/mol changes one 8-fold at 300 °C. The methods share their entropies, whose error can be tenfold too, and isn't in the spread.", "200 °C": {"log10_of_the_rate_per_s": {"ωB97M-V": -10.0, "PBE0-D3(BJ)": -9.7, "r²SCAN-D4": -9.2, "ωB97M(2)": -10.5, "CCSD(T)": -10.7}, "spread_across_methods_in_powers_of_ten": 1.5, "in_ωB97M-V": {"set_by": "the saddle", "ΔH_kJ_per_mol": 102, "log10_of_the_prefactor_of_exp(−ΔH/RT)_per_s": 1.3}}, "300 °C": {"log10_of_the_rate_per_s": {"ωB97M-V": -7.9, "PBE0-D3(BJ)": -7.7, "r²SCAN-D4": -7.3, "ωB97M(2)": -8.3, "CCSD(T)": -8.5}, "spread_across_methods_in_powers_of_ten": 1.2, "in_ωB97M-V": {"set_by": "the saddle", "ΔH_kJ_per_mol": 102, "log10_of_the_prefactor_of_exp(−ΔH/RT)_per_s": 1.4}}, "400 °C": {"log10_of_the_rate_per_s": {"ωB97M-V": -6.5, "PBE0-D3(BJ)": -6.2, "r²SCAN-D4": -5.9, "ωB97M(2)": -6.8, "CCSD(T)": -6.9}, "spread_across_methods_in_powers_of_ten": 1.1, "in_ωB97M-V": {"set_by": "the saddle", "ΔH_kJ_per_mol": 103, "log10_of_the_prefactor_of_exp(−ΔH/RT)_per_s": 1.5}}}, "species": [{"species": "SiMe2(OMe)2", "name": "dimethoxydimethylsilane", "formula": "C4H12O2Si", "spin": "singlet", "starts_relaxed": {"by the learned potential": 32, "by DFT, until clearly higher": 1}, "in_PBE0-D3(BJ)": {"bonds_to_the_centre": [{"ligand": "Me", "count": 2, "distances_Å": {"Si–C": 1.856}, "bond_order": 0.85, "relaxed_force_constant_N_per_m": 302, "ligand's_intrinsic_charge_e": -0.31}, {"ligand": "OMe", "count": 2, "distances_Å": {"Si–O": 1.648}, "bond_order": 0.77, "relaxed_force_constant_N_per_m": 445, "ligand's_intrinsic_charge_e": -0.47}], "angles_degrees": {"C–Si–C": [114], "C–Si–O": [105, 112], "O–Si–O": [110]}, "centre's_charge_e": {"intrinsic": 1.55, "Bader": 3.07}, "dipole_moment_D": 0.25, "highest_filled_level_eV": -7.86, "orbital_gap_eV": 7.67, "zero_point_energy_kJ_per_mol": 418.0, "entropy_at_298_K_J_per_mol_K": 431, "strongest_harmonic_infrared_bands_[cm⁻¹,km/mol]": [[815, 130], [868, 127], [879, 180], [1143, 405], [1213, 152]], "atoms_Å": "Si 0.000 0.000 0.000; C 1.191 1.265 -0.651; H 1.466 1.048 -1.685; H 2.103 1.279 -0.051; H 0.757 2.267 -0.615; C 0.663 -1.733 -0.014; H 1.563 -1.812 0.599; H -0.076 -2.438 0.371; H 0.915 -2.040 -1.031; C -2.187 1.055 -1.149; O -1.375 -0.069 -0.906; H -1.691 1.773 -1.809; H -3.104 0.719 -1.636; H -2.456 1.569 -0.220; C -1.238 -0.191 2.376; O -0.358 0.506 1.527; H -0.808 -1.143 2.705; H -2.196 -0.396 1.887; H -1.425 0.423 3.258"}}, {"species": "H2O", "name": "water", "formula": "H2O", "smiles": "O", "spin": "singlet"}, {"species": "SiMe2(OH)(OMe)", "name": "hydroxy(methoxy)dimethylsilane", "formula": "C3H10O2Si", "spin": "singlet", "starts_relaxed": {"by the learned potential": 32, "by DFT, until clearly higher": 2}, "in_PBE0-D3(BJ)": {"bonds_to_the_centre": [{"ligand": "Me", "count": 2, "distances_Å": {"Si–C": 1.856}, "bond_order": 0.85, "relaxed_force_constant_N_per_m": 301, "ligand's_intrinsic_charge_e": -0.31}, {"ligand": "OH", "count": 1, "distances_Å": {"Si–O": 1.653}, "bond_order": 0.78, "relaxed_force_constant_N_per_m": 445, "ligand's_intrinsic_charge_e": -0.47}, {"ligand": "OMe", "count": 1, "distances_Å": {"Si–O": 1.647}, "bond_order": 0.77, "relaxed_force_constant_N_per_m": 449, "ligand's_intrinsic_charge_e": -0.47}], "angles_degrees": {"C–Si–C": [114], "C–Si–O": [104, 105, 111, 112], "O–Si–O": [111]}, "centre's_charge_e": {"intrinsic": 1.56, "Bader": 3.07}, "dipole_moment_D": 0.33, "highest_filled_level_eV": -7.96, "orbital_gap_eV": 7.67, "zero_point_energy_kJ_per_mol": 343.7, "entropy_at_298_K_J_per_mol_K": 400, "strongest_harmonic_infrared_bands_[cm⁻¹,km/mol]": [[857, 160], [890, 255], [922, 101], [1146, 210], [1281, 96]], "atoms_Å": "Si 0.000 0.000 0.000; C -0.168 -1.822 0.313; H 0.808 -2.284 0.471; H -0.651 -2.321 -0.530; H -0.780 -2.006 1.199; C 0.785 0.933 1.399; H 0.203 0.822 2.316; H 0.856 1.997 1.166; H 1.796 0.568 1.588; O -1.545 0.511 -0.290; H -1.677 1.449 -0.427; C 0.744 -0.254 -2.573; O 0.966 0.302 -1.299; H 0.929 -1.333 -2.576; H -0.279 -0.077 -2.920; H 1.434 0.213 -3.277"}}, {"species": "MeOH", "name": "methanol", "formula": "CH4O", "smiles": "CO", "spin": "singlet"}], "run_times": ["search over shapes, conformers and spins, with the learned potential OrbMol-v2, 4 runs (3 to 19 atoms): 13 to 43 s each on 4 vCPUs (AMD EPYC).", "PBE0-D3(BJ) relaxations and vibrations, in the DFT code, 2 runs (16 to 19 atoms): 35 to 36 s each on 8 vCPUs (AMD EPYC).", "single points in four functionals, with PBE0's charges and bond orders, in the DFT code, 3 runs (16 to 22 atoms): 44 to 101 s each on 8 vCPUs (AMD EPYC).", "PBE0-D3(BJ) relaxations and vibrations, in the DFT code, 2 runs (3 to 6 atoms): 7 to 16 s each on 4 vCPUs (AMD EPYC).", "single points in four functionals, with PBE0's charges and bond orders, in the DFT code, 2 runs (3 to 6 atoms): 13 to 20 s each on 4 vCPUs (AMD EPYC).", "CCSD(T) in a triple-zeta basis, and MP2 in a quadruple-zeta one, in the DFT code, 2 runs (16 to 19 atoms): 48 to 200 s each on 16 vCPUs (AMD EPYC).", "CCSD(T) in a triple-zeta basis, and MP2 in a quadruple-zeta one, in the DFT code, 2 runs (3 to 6 atoms): 3 to 5 s each on 4 vCPUs (AMD EPYC).", "search for the saddle point, with the learned potential OrbMol-v2 (22 atoms): 414 s on 4 vCPUs (AMD EPYC).", "PBE0-D3(BJ) saddle search and vibrations, in the DFT code (22 atoms): 110 s on 8 vCPUs (AMD EPYC).", "CCSD(T) in a triple-zeta basis, and MP2 in a quadruple-zeta one, in the DFT code (22 atoms): 299 s on 32 vCPUs (AMD EPYC)."]}